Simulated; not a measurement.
{"formula": "Ba(N3)2", "space_group": "P2_1/m", "property": "band gap under pressure", "method": {"name": "r²SCAN, from cells of slightly less and more volume with the shape and atoms relaxed, at 0 K", "program": "dft", "known_error": "In our tests of r²SCAN on nine mostly stiff crystals without moments, the gap's dE/d ln V was on average 1.0 eV from the measured one and its dE/dP 7 meV per GPa, though a soft crystal's error per GPa can be many times that."}, "notes": ["The remaining notes are on the crystal's structure and ground state.", "r²SCAN makes azides too stable beside N₂. So an azide can seem stable though the real one would release energy by giving off N₂.", "The gap in r²SCAN is typically 20 to 30% too narrow, by our tests."], "caution": "Some of these results are doubtful; see the notes after them.", "structure": {"cell": {"a": 5.451, "b": 4.389, "c": 9.632, "beta": 99.26}, "sites": [["Ba", "2e", 0.1723, 0.25, 0.2174], ["N", "2e", 0.1384, 0.25, 0.9033], ["N", "2e", 0.3506, 0.25, 0.8923], ["N", "2e", 0.5613, 0.25, 0.8838], ["N", "2e", 0.709, 0.25, 0.3342], ["N", "2e", 0.7423, 0.25, 0.4576], ["N", "2e", 0.7752, 0.25, 0.5813]], "relaxed_in": "r²SCAN", "starting_structure": "a measured one from the Crystallography Open Database"}, "values": {"gap_slope_with_pressure_meV_per_GPa": 11.1, "gap_slope_with_log_volume_eV": -0.43, "least_direct_gap_slope_with_log_volume_eV": -0.43, "hydrostatic_bulk_modulus_GPa": 38.7}, "measured": ["Measured: bulk modulus 42 GPa."], "ground_state": {"method": "r²SCAN", "program": "dft", "energy_above_hull_meV_per_atom": 65, "band_gap_eV": 4.26, "magnetic_order": "none"}, "notes_on_the_results": {"notes": ["With 2% less and more volume (steps of 0.02 in ln V), and the shape and atoms relaxed, the pressure changes by +0.82 and −0.73 GPa, which is a bulk modulus of 38.7 GPa. Each 1% of volume changes a by 0.27%, b by 0.37% and c by 0.34%, and the angles too.", "The r²SCAN gap changes by +9 meV when squeezed and by −8 meV when stretched, so dE/d ln V is −0.43 eV and dE/dP is 11.1 meV per GPa.", "The gap stays direct, so the least direct gap has nearly the same slope.", "A slope of under 1 eV in the volume is within the method's error, so even its sign is unsure."]}, "run_times": {"this_property": ["r²SCAN relaxation in a fixed cell, 9 runs (14 atoms, 180 k-points): from 9 s (2 steps) to 20 s (7 steps) on 16 vCPUs (AMD EPYC), summing to 2.1 min.", "r²SCAN single point with band energies, 3 runs (14 atoms, bands at 88 k-points): from 7 s to 10 s (both of those: 48 k-points) on 16 vCPUs (AMD EPYC), summing to 24 s.", "Together these used 40 vCPU-minutes."]}}